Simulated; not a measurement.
{"formula": "Fe13Si3", "space_group": "Pm-3m", "property": "Bader charges", "method": {"name": "r²SCAN, with Bader's analysis of the density", "program": "our DFT code", "known_error": "In our tests on over 100 crystals, our DFT code's and VASP's mean charges of an element differed by 0.01 e in the median, and by about 0.3 e at most, in perchlorates, where our DFT code's match a calculation with all the electrons."}, "notes": ["Sites are numbered by element in the order of the structure's list, and are given only where an element's atoms differ by 0.05 e or more.", "A Bader charge is not an oxidation state: in a salt it's usually smaller, and in an alloy it also counts how the atoms share the space.", "Our own script averages the atoms' charges, and gives any maximum of the density on a bond between two like atoms of a non-metal or metalloid to those atoms.", "Electrons between the atoms, as in an electride, count as an atom's unless the density has a maximum there.", "The remaining notes are on the crystal's structure and ground state.", "r²SCAN puts the magnetic metals Cr, Fe and Co too low in energy beside many of their compounds, so one that has been made can seem unstable, most of all where that element is among its competing phases.", "r²SCAN can give a metal moments that are too large, or that the real one lacks, and can choose the wrong order."], "structure": {"cell": {"a": 5.661}, "sites": [["Fe", "1a", 0, 0, 0], ["Fe", "1b", 0.5, 0.5, 0.5], ["Fe", "3c", 0, 0.5, 0.5], ["Fe", "8g", 0.2505, 0.2505, 0.2505], ["Si", "3d", 0.5, 0, 0]], "relaxed_in": "r²SCAN", "starting_structure": "a calculated one, made by putting other elements into a structure from the Materials Project or the Crystallography Open Database and relaxing it with the learned potential PET-OMat"}, "values": {"mean_charges_e": {"Fe": 0.05, "Si": -0.23}, "charges_of_unlike_sites_e": {"Fe1": 0.18, "Fe2": 0.1, "Fe3": 0.13, "Fe4": 0.0}, "mean_basin_volumes_Å3": {"Fe": 10.9, "Si": 13.1}}, "ground_state": {"method": "r²SCAN", "program": "our DFT code", "energy_above_hull_meV_per_atom": 17, "magnetic_order": "ferromagnetic"}, "run_times": {"this_property": ["Our DFT code, r²SCAN single point with Bader charges (16 atoms, 500 k-points, spin-polarised): 1.8 min on 4 vCPUs (AMD EPYC)."]}}